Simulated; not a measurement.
{"formula": "Sr3TiRuO7", "space_group": "I4mm", "property": "electric field gradients and quadrupole couplings", "method": {"name": "r²SCAN", "program": "dft", "known_error": "In our tests on 74 crystals, none a known magnet or with a U, 83 quadrupole couplings lay typically 10% from the measured ones, but small ones can be far off, and in four salts with nearly degenerate d orbitals Fe's Mössbauer splittings were mostly 1.6 to 3 times too large."}, "notes": ["The gradients are for atoms at rest. Vzz is the tensor's principal value of largest size. A coupling is the size of eQVzz/h, for the isotope's tabulated quadrupole moment Q (Stone, IAEA, INDC(NDS)-0833, 2021). A site's number counts its element's sites in the structure's order.", "The gradients are those of the magnetic state, whose order, uneven filling of the orbitals or slight distortion can give a site a gradient or an asymmetry that the structure's symmetry forbids. Where it makes a site's atoms differ, the largest is given. An NQR line leaves out the hyperfine field of that order, which would split it.", "The remaining notes are on the crystal's structure and ground state.", "Without a U, r²SCAN can turn an insulating oxide or halide with moments into a metal.", "r²SCAN can give a metal moments that are too large, or that the real one lacks, and can choose the wrong order."], "caution": "The crystal's structure or ground state is in some doubt; see the notes after the results.", "values": {"sites": {"Sr1": {"Vzz_1e21_V_per_m2": -4.29, "asymmetry": 0.0, "isotope": "87Sr", "quadrupole_coupling_size_MHz": 31.6, "highest_NQR_line_MHz": 5.27}, "Sr2": {"Vzz_1e21_V_per_m2": 1.33, "asymmetry": 0.0, "isotope": "87Sr", "quadrupole_coupling_size_MHz": 9.84, "highest_NQR_line_MHz": 1.64}, "Sr3": {"Vzz_1e21_V_per_m2": -4.24, "asymmetry": 0.0, "isotope": "87Sr", "quadrupole_coupling_size_MHz": 31.3, "highest_NQR_line_MHz": 5.21}, "Ti": {"Vzz_1e21_V_per_m2": -0.2, "asymmetry": 0.0, "Vzz_axis": "along c (towards a neighbouring O)", "isotope": "49Ti", "quadrupole_coupling_size_MHz": 1.18, "highest_NQR_line_MHz": 0.253}, "Ru": {"Vzz_1e21_V_per_m2": -3.77, "asymmetry": 0.0, "isotope": "101Ru", "quadrupole_coupling_size_MHz": 41.9, "highest_NQR_line_MHz": 12.6}, "O1": {"Vzz_1e21_V_per_m2": -0.15, "asymmetry": 0.0, "isotope": "17O", "quadrupole_coupling_size_MHz": 0.096, "highest_NQR_line_MHz": 0.029}, "O2": {"Vzz_1e21_V_per_m2": 6.37, "asymmetry": 0.0, "isotope": "17O", "quadrupole_coupling_size_MHz": 3.94, "highest_NQR_line_MHz": 1.18}, "O3": {"Vzz_1e21_V_per_m2": 6.66, "asymmetry": 0.0, "isotope": "17O", "quadrupole_coupling_size_MHz": 4.12, "highest_NQR_line_MHz": 1.24}, "O4": {"Vzz_1e21_V_per_m2": 1.46, "asymmetry": 0.62, "isotope": "17O", "quadrupole_coupling_size_MHz": 0.906, "highest_NQR_line_MHz": 0.255}, "O5": {"Vzz_1e21_V_per_m2": 9.69, "asymmetry": 0.03, "isotope": "17O", "quadrupole_coupling_size_MHz": 6.0, "highest_NQR_line_MHz": 1.8}}}, "structure": {"cell": {"a": 3.906, "c": 20.438}, "sites": [["Sr", "2a", 0, 0, 0], ["Sr", "2a", 0, 0, 0.1831], ["Sr", "2a", 0, 0, 0.3695], ["Ti", "2a", 0, 0, 0.5864], ["Ru", "2a", 0, 0, 0.7816], ["O", "2a", 0, 0, 0.491], ["O", "2a", 0, 0, 0.6829], ["O", "2a", 0, 0, 0.8806], ["O", "4b", 0, 0.5, 0.0878], ["O", "4b", 0, 0.5, 0.2806]], "relaxed_in": "r²SCAN", "starting_structure": "a calculated one from the Materials Project"}, "ground_state": {"method": "r²SCAN", "program": "dft", "energy_above_hull_meV_per_atom": 6, "magnetic_order": "ferromagnetic", "kind_of_order_is_decided_in_this_method": false}, "notes_on_the_results": {"notes": ["At Sr1, Sr2, Sr3, Ru, O1, O2, O3, O4 and O5, a coarser mesh of k-points may change the gradient by up to a quarter, or by 0.04 × 10²¹ V/m² where it is small.", "The remaining notes are on the crystal's structure and ground state.", "The magnetic order is undecided, since the lowest states are too close to rank with confidence.", "The Ru ions lie on a symmetry axis and, by a rough count from the net moment, may have their d level partly filled, and no run started from a Jahn–Teller distortion that alternates from ion to ion. So r²SCAN could have missed a gap that needs such a distortion, or an order of the orbitals or charges.", "The ground state leaves out spin–orbit coupling, which is strong on Ru, and can change or remove the moments, and with them the order and any gap."]}, "run_times": {"this_property": ["r²SCAN single point with electric field gradients, 2 runs (12 atoms, spin-polarised): 31 s (675 k-points) and 46 s (1,152 k-points) on 16 vCPUs (AMD EPYC)."]}}